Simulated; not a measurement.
{"formula": "SiO2", "space_group": "C2/c", "property": "effective masses", "method": {"name": "r²SCAN without spin–orbit coupling or phonons, as the bare bands' conductivity masses, averaged over each edge's carriers at 300 K", "program": "The DFT code and BoltzTraP2 26.3.1", "known_error": "We have no test on bands as narrow as its holes', whose masses depend strongly on the functional, and whose real carriers often hop as small polarons, while in our tests the electrons' masses of 12 semiconductors were 8% off HSE06's."}, "notes": ["A carrier's mass is the harmonic mean over directions.", "The distance to the next band is the least at one k-point, among the states within 0.1 eV of the edge.", "Coordinates of k are in the reciprocal axes of the conventional cell.", "The remaining notes are on the crystal's structure and ground state.", "A crystal with this formula and space group has been made, but this one began from another, predicted structure, and needn't have the same arrangement of atoms.", "The gap in r²SCAN is typically 20 to 30% too narrow, by our tests."], "caution": "The crystal's structure or ground state is in some doubt; see the notes after the results.", "structure": {"cell": {"a": 10.795, "b": 8.566, "c": 5.103, "beta": 114.13}, "sites": [["Si", "8f", 0.1575, 0.1003, 0.8659], ["O", "4c", 0.25, 0.25, 0], ["O", "4e", 0, 0.8488, 0.25], ["O", "8f", 0.1902, 0.0355, 0.6043]], "relaxed_in": "r²SCAN", "starting_structure": "a calculated one from the Alexandria database"}, "values": {"electron_mass_mₑ": 0.62, "electron_masses_by_direction_mₑ": {"at 4° from c": 0.6, "at 4° from the normal to the bc plane": 0.63, "along b": 0.64}, "electron_density_of_states_mass_mₑ": 0.62, "effective_density_of_conduction_states_at_300_K_per_cm3": 1.2e+19, "conduction_bottom_at": "Γ", "distance_to_the_next_conduction_band_eV": 2.89, "hole_mass_mₑ": 6.4, "hole_masses_by_direction_mₑ": {"at 14° from the normal to the bc plane": 3.5, "along b": 9.3, "at 14° from c": 14}, "hole_density_of_states_mass_mₑ": 14, "effective_density_of_valence_states_at_300_K_per_cm3": 1.3e+21, "valence_top_at": "zone-boundary point k = (0.5, 0.5, −0.5)", "distance_to_the_next_valence_band_eV": 0.0}, "measured": ["Measured on SiO2 (amorphous): electron mass 0.5 m_e (film, tunnelling effective mass, thermally grown thin oxide, Fowler-Nordheim tunnelling)."], "ground_state": {"method": "r²SCAN", "program": "dft", "energy_above_hull_meV_per_atom": 19, "magnetic_order": "none"}, "notes_on_the_results": {"notes": ["The remaining notes are on the crystal's structure and ground state.", "The crystal lies 19 meV per atom above another structure of this formula, a measured one (COD 9005017) in space group P3_221."]}, "run_times": {"this_property": ["r²SCAN single point with band energies, 5 runs (12 atoms, 45 k-points): from 4 s (bands at 78 k-points) to 17 s (bands at 295 k-points) on 16 vCPUs, summing to 51 s.", "BoltzTraP2, band interpolation and Boltzmann transport (12 atoms, 5 bands, 592 irreducible k-points): 6 s on 4 vCPUs (AMD EPYC).", "Together these used 14 vCPU-minutes."]}}